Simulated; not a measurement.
{"formula": "Ag2CdSiSe2S2", "space_group": "Fmm2", "property": "Seebeck coefficient against doping and temperature", "of": {"carriers": "electrons"}, "method": {"name": "Boltzmann equation at a constant relaxation time, on r²SCAN's bands with spin–orbit coupling", "program": "The DFT code and BoltzTraP2 26.3.1", "known_error": "In our tests on 18 doped crystals with gaps under 1 eV in r²SCAN, it missed 76 measured coefficients by 24 μV/K in the median, and nine in ten by under 100."}, "notes": ["BoltzTraP2 interpolated the bands from 220 k-points that symmetry leaves distinct, and misses further points near the edges by about 1 meV.", "Each mass is that of one parabolic band with as many electrons and the same conductivity or Seebeck coefficient. Those are of the electrons alone, and count the undoped crystal's own among them.", "The values without an axis are for grains of all orientations side by side.", "While one sign of carrier conducts, the coefficient depends on how the relaxation time changes with energy, and not on its length. The second set of values has scattering in proportion to the density of states, which in doped crystals missed measurements by more, nearly always falling short, and sometimes had the wrong sign.", "The highest power factor is sought among the dopings of 10¹⁷ to 10²¹ per cm³ that give the coefficient the carriers' own sign, and leave the Fermi level within 0.5 eV of the gap.", "Doping only moves the Fermi level in the static crystal's bands, which is crude at 10²¹ per cm³. Phonon drag and polarons are left out, and whether the crystal can be so doped or so heated isn't calculated.", "The remaining notes are on the crystal's structure and ground state.", "r²SCAN puts Cu's and Ag's filled d levels too high, so such a compound's gap is typically 0.6 to 1.1 eV too narrow, and can close."], "caution": "Some of these results are doubtful; see the notes after them.", "values": {"net_doping_per_cm3": [1e+18, 1e+19, 1e+20, 1e+21], "seebeck_coefficient_microvolt_per_K": {"300 K": [-269, -104, -29, null], "600 K": [-361, -177, -57, null], "900 K": [-412, -228, -85, null]}, "seebeck_coefficient_with_scattering_by_density_of_states_microvolt_per_K": {"300 K": [-218, -66, -9, null], "600 K": [-304, -125, -19, null], "900 K": [-355, -168, -33, null]}, "seebeck_coefficient_by_axis_microvolt_per_K": {"a": {"300 K": [-269, -104, -29, null], "600 K": [-361, -177, -57, null], "900 K": [-407, -228, -85, null]}, "b": {"300 K": [-269, -104, -28, null], "600 K": [-361, -177, -57, null], "900 K": [-414, -228, -84, null]}, "c": {"300 K": [-269, -105, -29, null], "600 K": [-361, -177, -57, null], "900 K": [-416, -228, -85, null]}}, "conductivity_over_relaxation_time_1e18_per_ohm_m_s": {"300 K": [0.16, 1.5, 11, null], "600 K": [0.14, 1.4, 11, null], "900 K": [0.13, 1.3, 10, null]}, "conductivity_over_relaxation_time_by_axis_1e18_per_ohm_m_s": {"a": {"300 K": [0.16, 1.5, 11, null], "600 K": [0.14, 1.4, 10, null], "900 K": [0.13, 1.3, 10, null]}, "b": {"300 K": [0.18, 1.7, 12, null], "600 K": [0.17, 1.6, 12, null], "900 K": [0.16, 1.5, 12, null]}, "c": {"300 K": [0.13, 1.2, 9.2, null], "600 K": [0.12, 1.2, 9.0, null], "900 K": [0.11, 1.1, 8.7, null]}}, "undoped_seebeck_coefficient_microvolt_per_K": {"600 K": -543, "900 K": -375}, "undoped_seebeck_coefficient_with_scattering_by_density_of_states_microvolt_per_K": {"600 K": -787, "900 K": -521}, "undoped_seebeck_coefficient_by_axis_microvolt_per_K": {"a": {"600 K": -261, "900 K": -175}, "b": {"600 K": -665, "900 K": -470}, "c": {"600 K": -826, "900 K": -558}}, "undoped_conductivity_over_relaxation_time_1e18_per_ohm_m_s": {"600 K": 0.00053, "900 K": 0.021}, "undoped_conductivity_over_relaxation_time_by_axis_1e18_per_ohm_m_s": {"a": {"600 K": 0.00064, "900 K": 0.025}, "b": {"600 K": 0.00057, "900 K": 0.022}, "c": {"600 K": 0.00039, "900 K": 0.015}}, "undoped_carriers_of_each_sign_per_cm3": {"600 K": 3100000000000000.0, "900 K": 1.3e+17}, "fermi_level_above_the_conduction_band_bottom_eV": {"300 K": [-0.01, 0.09, 0.37, null], "600 K": [-0.08, 0.06, 0.36, null], "900 K": [-0.18, 0.02, 0.34, null]}, "conductivity_mass_in_electron_masses": {"300 K": [0.18, 0.19, 0.26, null], "600 K": [0.2, 0.21, 0.27, null], "900 K": [0.21, 0.22, 0.28, null]}, "seebeck_mass_in_electron_masses": {"300 K": [0.17, 0.18, 0.21, null], "600 K": [0.18, 0.18, 0.21, null], "900 K": [0.19, 0.19, 0.21, null]}, "highest_power_factor_over_relaxation_time_1e10_W_per_m_K2_s": {"300 K": 1.6, "600 K": 4.5, "900 K": 8.1}, "doping_at_that_power_factor_per_cm3": {"300 K": 6e+18, "600 K": 2e+19, "900 K": 4e+19}, "seebeck_coefficient_at_that_power_factor_microvolt_per_K": {"300 K": -134, "600 K": -133, "900 K": -136}, "gap_of_these_bands_eV": 0.95}, "structure": {"cell": {"a": 7.944, "b": 8.165, "c": 11.811}, "sites": [["Ag", "8b", 0.25, 0.25, 0], ["Cd", "4a", 0, 0, 0.2357], ["Si", "4a", 0, 0, 0.7329], ["Se", "8c", 0, 0.2212, 0.8516], ["S", "8d", 0.2168, 0, 0.6246]], "relaxed_in": "r²SCAN", "starting_structure": "a calculated one from the Open Quantum Materials Database"}, "ground_state": {"method": "r²SCAN", "program": "dft", "energy_above_hull_meV_per_atom": 38, "magnetic_order": "none"}, "notes_on_the_results": {"notes": ["The bands have a gap of 0.95 eV, against a gap of 0.95 eV without spin–orbit coupling.", "Within 0.3 eV of their bottom, the conduction bands have minima at Γ (one valley).", "The undoped values hang on the gap, and the coefficient above all on the assumption that electrons and holes have the same relaxation time. At 600 K they hold only for a perfect crystal, since a real one's defects can outnumber so few carriers. At 600 K the coefficient can be tens of μV/K off, since the sums count no state over 18 kT from the Fermi level. At 300 K the gap is too wide for the sums to give them.", "A null Seebeck coefficient at one doping is where the Fermi level would lie over 0.5 eV beyond the gap, which wasn't calculated."]}, "run_times": {"this_property": ["r²SCAN+SOC single point with band energies, 4 runs (8 atoms, 96 k-points): from 15 s (bands at 13 k-points) to 25 s (bands at 71 k-points) on 16 vCPUs (AMD EPYC), summing to 80 s.", "BoltzTraP2, band interpolation and Boltzmann transport (8 atoms, 8 bands, 220 irreducible k-points): 10 s on 4 vCPUs (AMD EPYC).", "BoltzTraP2, band interpolation and search for valleys (8 atoms, 8 bands, 220 irreducible k-points): 9 s on 4 vCPUs (AMD EPYC).", "Together these used 23 vCPU-minutes."]}}